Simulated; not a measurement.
{"formula": "RbMoO(PO4)Cl", "space_group": "P4/nmm", "property": "band gap", "method": {"name": "HSE06, without phonons or spin–orbit coupling", "program": "dft", "known_error": "In our one test on a magnet of a 4d or 5d metal HSE06's gap was about 2 eV wider than the measured one, and in 44 magnetic insulators of 3d metals it missed by 0.7 eV on average."}, "notes": ["Whether the gap is direct is judged in the zone of the magnetic cell, which is twice as large as the crystal's primitive cell and folds its bands.", "Excitations within a partly filled d shell can absorb light far below this gap.", "An atomic sphere holds only a third to three quarters of a 4d or 5d ion's spin.", "The remaining notes are on the crystal's structure and ground state.", "The gap in r²SCAN+U may be too narrow, but a U on Mo or W can also open a gap in a crystal that is really a metal.", "r²SCAN+U can choose the wrong magnetic order, or give one to a crystal that really has none.", "A U can give moments to a compound with one d electron that really has none, as it does the metal SrVO₃, and VO₂, whose ions really pair."], "values": {"band_gap_eV": 2.85, "gap_type": "direct", "least_direct_gap_eV": 2.85, "sizes_of_the_largest_moments_within_atomic_spheres_μB": {"Mo": 0.41}}, "measured": ["Measured: ordered moment 0.53 μB (for Mo, 1.5 K, neutron powder diffraction).", "Measured: ordered moment 0.53 μB (for Mo, at 1.5 K, by neutron diffraction, on a powder)."], "structure": {"origin_choice": 2, "cell": {"a": 6.486, "c": 7.547}, "sites": [["Rb", "2a", 0.75, 0.25, 0], ["Mo", "2c", 0.25, 0.25, 0.4121], ["P", "2b", 0.75, 0.25, 0.5], ["O", "2c", 0.25, 0.25, 0.6321], ["O", "8i", 0.25, 0.5618, 0.3764], ["Cl", "2c", 0.25, 0.25, 0.0649]], "relaxed_in": "r²SCAN+U (U = 2.7 eV on Mo)", "starting_structure": "a calculated one from the Materials Project"}, "ground_state": {"method": "r²SCAN+U", "program": "dft", "energy_above_hull_meV_per_atom": 0, "band_gap_eV": 2.33, "magnetic_order": "antiferromagnetic"}, "run_times": {"this_property": ["HSE06 single point with band energies (36 atoms, 16 k-points, bands at 5 k-points, spin-polarised): 73 s on 32 vCPUs (AMD EPYC)."]}}